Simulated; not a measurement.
{"material": "amorphous Si₈₀B₂₀ oxynitride with 26% N", "nominal_atomic_percent": {"B": 7.46, "N": 16.3, "O": 46.4, "Si": 29.83}, "how_its_cells_were_made": "The learned potential PET-MAD-S 1.6 cooled 6 melts of about 101 atoms (starting temperature 4300 to 4500 K) at 120 K/ps, with its pressure corrected to DFT's, to 45% of their starting temperature, and then to 300 K in a few ps. VASP, in r²SCAN+rVV10 without spin, then relaxed each glass's atoms and volume at 0 K. Springs kept the hot anions from pairing. So fast a quench leaves more disorder than a real glass has, and the composition may really crystallise or unmix.", "cell": "Number 4 of 6. One cell's values scatter about the glass's.", "atoms_in_the_cell": {"B": 7, "N": 17, "O": 47, "Si": 31}, "structure": {"method": "A learned potential's quench, last relaxed in r²SCAN+rVV10 by our DFT code.", "cubic_cell_side_angstrom": 11.011, "positions_angstrom": {"B": [[0.47, 2.95, 4.69], [2.91, 6.3, 10.37], [6.1, 5.62, 7.2], [2.15, 10.41, 10.94], [9.31, 5.86, 5.19], [8.83, 8.22, 6.02], [10.68, 7.84, 7.85]], "N": [[2.44, 4.8, 2.8], [1.63, 0.58, 10.2], [6.53, 2.87, 0.47], [10.77, 5.81, 2.71], [6.68, 5.54, 0.31], [9.56, 8.49, 7.22], [8.91, 7.23, 4.97], [8.42, 1.2, 10.78], [9.33, 2.44, 7.97], [1.63, 9.83, 7.89], [0.8, 7.26, 7.12], [8.43, 4.39, 1.83], [1.37, 7.68, 2.89], [1.08, 4.16, 7.32], [1.97, 2.93, 5.03], [1.66, 5.64, 5.01], [1.24, 1.71, 7.62]], "O": [[7.01, 0.17, 4.41], [7.18, 8.83, 3.48], [10.65, 2.59, 5.7], [1.35, 9.34, 10.99], [3.36, 10.4, 0.59], [4.27, 4.61, 4.87], [7.8, 9.13, 5.91], [9.66, 0.44, 3.58], [1.85, 3.06, 0.6], [6.18, 5.49, 3.29], [6.29, 6.13, 8.46], [8.06, 6.95, 2.18], [3.21, 8.24, 6.27], [4.25, 1.61, 10.68], [5.89, 7.88, 10.37], [2.25, 5.6, 0.32], [0.24, 1.38, 1.52], [5.95, 0.36, 1.2], [10.11, 5.47, 6.23], [0.91, 10.33, 2.85], [7.26, 9.26, 8.5], [6.55, 1.92, 7.52], [8.48, 0.15, 7.11], [1.0, 9.19, 5.24], [6.04, 6.33, 6.01], [8.85, 4.9, 4.32], [9.91, 10.34, 1.06], [4.19, 6.01, 10.01], [7.71, 9.6, 0.01], [10.78, 2.46, 10.15], [2.19, 7.28, 9.79], [7.78, 1.71, 2.53], [5.98, 4.29, 6.99], [5.15, 3.51, 9.28], [10.91, 7.37, 0.52], [4.46, 7.2, 4.18], [5.38, 10.37, 9.9], [8.59, 3.86, 10.04], [3.18, 9.44, 3.87], [5.3, 9.46, 5.34], [3.84, 2.72, 7.16], [10.86, 3.35, 3.5], [8.21, 2.07, 5.33], [4.21, 3.95, 0.86], [9.84, 8.5, 2.81], [9.58, 10.32, 9.29], [10.71, 7.93, 9.2]], "Si": [[7.66, 4.12, 0.31], [8.7, 9.8, 7.97], [10.86, 7.42, 2.11], [1.69, 8.69, 6.67], [6.55, 9.26, 9.93], [4.04, 8.57, 4.93], [4.73, 0.15, 0.14], [0.82, 7.96, 10.34], [7.18, 5.64, 2.02], [9.22, 2.4, 9.73], [1.58, 9.16, 3.72], [5.0, 3.02, 10.82], [2.67, 4.31, 1.19], [8.97, 10.58, 10.78], [0.73, 5.68, 6.47], [9.73, 4.5, 3.0], [10.9, 2.8, 7.3], [5.28, 5.87, 4.6], [2.24, 2.87, 6.8], [7.18, 1.45, 1.04], [5.36, 3.03, 7.75], [2.72, 4.36, 4.43], [8.22, 1.14, 3.98], [5.78, 6.32, 10.03], [0.9, 1.86, 0.12], [1.35, 6.04, 3.37], [1.46, 0.29, 8.5], [6.78, 9.66, 4.8], [10.63, 0.1, 2.3], [8.1, 1.7, 6.93], [8.47, 7.87, 3.41]]}}, "density": {"method": "The volume that VASP's r²SCAN+rVV10 gave after the learned potential's quench.", "known_error": "It was 4% from the measured density (root mean square) in 45 oxide glasses and dense films.", "g_per_cm3": 2.41}, "thermal_conductivity": {"method": "Calculated by the harmonic theory of Allen and Feldman, in r²SCAN+rVV10 without spin, by our plane-wave PAW DFT code. That relaxed the cell's atoms again at its volume, to 0.003 eV/Å, and found its force constants by perturbation theory, at 500 eV and Γ. They were interpolated to 4×4×4 wavevectors, with the long-ranged forces of the Born charges. A mode's diffusivity sums its couplings to the others by the heat flux, and we gave that sum's delta function a Gaussian's standard deviation of 1.7 meV, which is four spacings of the lower half of the modes. The modes have Bose–Einstein statistics, and the structure is frozen at every temperature. Anharmonicity, the long free paths of sound waves, any electrons' heat and a film's interfaces are left out.", "known_error": "It usually reads low, and it failed its check on films. For about 55 bulk oxide glasses at room temperature, it gave a median 0.8 of the measured value, and 0.65 to 1.1 for eight in ten. About a quarter of those were measured as diffusivities, which we multiplied by our own heat capacities. For 19 oxide and nitride films the median was 0.8 too, but that range was 0.5 to 1.6, and it predicted the changes between one laboratory's films no better than assuming none. In–Zn and In–Ga–Zn oxides read 0.45 to 0.75, and no oxide of Hf or Zr could be checked. Other temperatures are nearly unchecked, and the cold values can be much lower still, as Si₃N₄'s was at 100 K.", "at_300_k_w_per_m_k": 0.958, "along_x_y_and_z_at_300_k_w_per_m_k": [1.02, 0.862, 0.993], "by_temperature_w_per_m_k": {"100 K": 0.415, "150 K": 0.616, "200 K": 0.763, "250 K": 0.873, "300 K": 0.958, "400 K": 1.08, "500 K": 1.15, "600 K": 1.2}}, "dielectric_response": {"method": "Perturbation theory in r²SCAN+rVV10 by our DFT code, on a shifted 2×2×2 mesh, with the ions' part from the harmonic modes at Γ. One soft mode can dominate that part in a cell.", "known_error": "These weren't themselves checked against measurements. In 356 oxide cells both constants were a median 2% above those of a method in VASP, whose static constant erred by about 25% against measured oxides. That one was 1.6 to 1.8 times too high for five of nine films with much La or Zr, and only 0.4 to 0.6 of the four highest measured constants, those of Nb₂O₅, SrTa₂O₆, LaLuO₃ and a bismuth borate.", "electronic_dielectric_constant": 2.59, "static_dielectric_constant": 4.72, "mean_born_charges_e": {"B": 2.17, "N": -2.03, "O": -1.71, "Si": 3.22}}, "run_times": ["r²SCAN+rVV10 relaxation, perturbation theory with a field and Allen–Feldman sums in our DFT code (102 atoms): 364 s on 16 vCPUs (AMD EPYC)."]}